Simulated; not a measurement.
{"formula": "Ti2CrRh", "space_group": "P4/mmm", "property": "Bader charges", "method": {"name": "r²SCAN, with Bader's analysis of the density", "program": "our DFT code", "known_error": "In our tests on over 100 crystals, our DFT code's and VASP's mean charges of an element differed by 0.01 e in the median, and by about 0.3 e at most, in perchlorates, where our DFT code's match a calculation with all the electrons."}, "notes": ["A Bader charge is not an oxidation state: in a salt it's usually smaller, and in an alloy it also counts how the atoms share the space.", "Our own script averages the atoms' charges, and gives any maximum of the density on a bond between two like atoms of a non-metal or metalloid to those atoms.", "Electrons between the atoms, as in an electride, count as an atom's unless the density has a maximum there.", "The remaining notes are on the crystal's structure and ground state.", "r²SCAN puts the magnetic metals Cr, Fe and Co too low in energy beside many of their compounds, so one that has been made can seem unstable, most of all where that element is among its competing phases.", "r²SCAN can give a metal moments that are too large, or that the real one lacks, and can choose the wrong order."], "caution": "The crystal's structure or ground state is in some doubt; see the notes after the results.", "structure": {"cell": {"a": 4.362, "c": 3.029}, "sites": [["Ti", "2e", 0, 0.5, 0.5], ["Cr", "1a", 0, 0, 0], ["Rh", "1c", 0.5, 0.5, 0]], "relaxed_in": "r²SCAN", "starting_structure": "a calculated one from the Alexandria database"}, "values": {"mean_charges_e": {"Ti": 1.22, "Cr": -0.57, "Rh": -1.88}, "mean_basin_volumes_Å3": {"Ti": 10.2, "Cr": 15.8, "Rh": 21.4}}, "ground_state": {"method": "r²SCAN", "program": "our DFT code", "energy_above_hull_meV_per_atom": 65, "magnetic_order": "ferromagnetic"}, "notes_on_the_results": {"notes": ["The remaining notes are on the crystal's structure and ground state.", "Another structure of this formula, one from OQMD in space group P4/mmm too but with its atoms arranged differently, lies 34 meV per atom below the crystal."]}, "run_times": {"this_property": ["Our DFT code, r²SCAN single point with Bader charges (4 atoms, 3,630 k-points, spin-polarised): 1.9 min on 4 vCPUs (Intel Xeon)."]}}